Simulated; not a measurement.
{"formula": "Sr3CaPd2", "space_group": "C2/m", "property": "plasma frequency and Fermi velocity", "method": {"name": "r²SCAN+rVV10", "program": "The DFT code and BoltzTraP2 26.3.1", "known_error": "In our tests on 28 metals, its plasma frequencies missed the measured ones by 13% in the median and were mostly too high, most of all in the magnets Fe and FeSn, at 1.7 and 2.6 times the measured."}, "notes": ["BoltzTraP2 interpolated the bands from 2761 irreducible k-points. The sums over the Fermi surface are at 300 K, without spin–orbit coupling. The plasma frequency is Drude's, unscreened. All electrons are taken to have one mean free path λ, which isn't calculated. Correlations that make electrons heavier are left out."], "structure": {"cell": {"a": 18.089, "b": 4.411, "c": 12.357, "beta": 121.73}, "sites": [["Sr", "4i", 0.0921, 0, 0.436], ["Sr", "4i", 0.0941, 0, 0.9545], ["Sr", "4i", 0.3391, 0, 0.2495], ["Ca", "4i", 0.3255, 0, 0.7368], ["Pd", "4i", 0.2675, 0, 0.9424], ["Pd", "4i", 0.2685, 0, 0.4453]], "relaxed_in": "r²SCAN+rVV10", "starting_structure": "a calculated one from the Alexandria database"}, "values": {"plasma_frequency_eV": 2.38, "rms_fermi_velocity_1e5_m_per_s": 4.25, "resistivity_times_mean_free_path_1e-16_ohm_m2": 39.3, "lowest_plasma_frequency_eV": 2.18, "highest_plasma_frequency_eV": 2.59, "resistivity_times_mean_free_path_along_best_axis_1e-16_ohm_m2": 34.0, "resistivity_times_mean_free_path_along_worst_axis_1e-16_ohm_m2": 46.2}, "ground_state": {"method": "r²SCAN+rVV10", "program": "dft", "energy_above_hull_meV_per_atom": 27, "magnetic_order": "none"}, "notes_on_the_results": {"notes": ["The plasma frequency is 2.59 eV at 10° from the normal to the ab plane, 2.34 along b and 2.18 at 10° from a, with a root mean square of 2.38. On their own k-mesh, these sums have 0.42 states per eV and atom at the Fermi level.", "The resistivity times λ is 34.0 × 10⁻¹⁶ Ω m² at 6° from the normal to the ab plane, 39.4 along b and 46.2 at 6° from a, with a harmonic mean of 39.3."]}, "run_times": {"this_property": ["r²SCAN+rVV10 single point with band energies, 11 runs (12 atoms, 108 k-points): from 14 s (bands at 64 k-points) to 48 s (bands at 1,130 k-points) on 16 vCPUs (AMD EPYC), summing to 5.9 min.", "BoltzTraP2, band interpolation and Boltzmann transport, 5 runs (12 atoms, 6 bands): from 2 s (64 irreducible k-points) to 33 s (2,761 irreducible k-points) on 4 vCPUs (Intel Xeon), summing to 47 s.", "Together these used 98 vCPU-minutes."]}}